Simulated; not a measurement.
{"formula": "YCoO3", "space_group": "Pnma", "property": "band gap", "method": {"name": "HSE06, without phonons or spin–orbit coupling, but for the values that name the coupling", "program": "dft", "known_error": "In our tests on eight compounds of Cr, Fe, Co or Ni without moments, HSE06's gap was always wider than the measured one, by 0.5 to 2.3 eV, about as much as it lay above plain r²SCAN's."}, "notes": ["If this gap lies between the filled and the empty d levels of Co, HSE06 may overstate it, since in pyrite it sets such levels over 1 eV farther apart than GW does (Zhang and Jiang, 2021, Front. Chem. 9, 747972).", "HSE06's band edges were sought on its k-mesh, at points where the ground state's bands lie at or near their edges, and where its own levels pointed to a narrower gap. So a place that symmetry doesn't fix is usually taken from those bands, and is only rough.", "Coordinates of k are in the reciprocal axes of the conventional cell."], "structure": {"cell": {"a": 5.403, "b": 7.371, "c": 5.146}, "sites": [["Y", "4c", 0.0676, 0.25, 0.4826], ["Co", "4a", 0, 0, 0], ["O", "4c", 0.4738, 0.25, 0.5961], ["O", "8d", 0.2005, 0.5488, 0.6957]], "relaxed_in": "r²SCAN+U (U = 2.3 eV on Co)", "starting_structure": "a calculated one from the Materials Project"}, "values": {"band_gap_eV": 3.18, "gap_type": "direct", "valence_top_at": "near k = (0, 0.19, 0)", "conduction_bottom_at": "near k = (0, 0.19, 0)", "least_direct_gap_eV": 3.18, "band_gap_with_spin_orbit_eV": 3.17}, "ground_state": {"method": "r²SCAN+U", "program": "dft", "energy_above_hull_meV_per_atom": 8, "band_gap_eV": 1.92, "magnetic_order": "none"}, "notes_on_the_results": {"notes": ["The conduction bands are as low at Γ, to within 0.01 eV.", "The gap with spin–orbit coupling is HSE06's, less the 0.01 eV that the coupling takes from the gap in r²SCAN on this structure."]}, "run_times": {"this_property": ["HSE06 single point with band energies (20 atoms, 54 k-points, bands at 5 k-points): 1.8 min on 16 vCPUs (AMD EPYC).", "r²SCAN single point, 2 runs (20 atoms): 8 s (54 k-points) and 21 s (200 k-points) on 4 vCPUs (AMD EPYC).", "r²SCAN single point with band energies (20 atoms, 54 k-points, bands at 80 k-points): 7 s on 16 vCPUs (AMD EPYC).", "r²SCAN single point with band energies (20 atoms, 54 k-points, bands at 24 k-points): 12 s on 4 vCPUs (AMD EPYC).", "r²SCAN+SOC single point with band energies (20 atoms, 54 k-points, with a search for the band edges): 7.7 min on 16 vCPUs (Intel Xeon).", "Together these used 2.6 vCPU-hours.", "Of these, the runs added for a hybrid functional used 29 vCPU-minutes.", "Of these, the runs added for a study of the band edges with spin–orbit coupling used 2.1 vCPU-hours."]}}